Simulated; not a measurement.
{"formula": "NiPtZn3", "space_group": "C2/c", "property": "orbital make-up of the electronic states", "method": {"name": "r²SCAN, with Löwdin's projections of the states", "program": "our DFT code", "known_error": "In our tests on 61 crystals, our DFT code and VASP agreed within 0.05 eV on a centre and 1 point on a share nine times in ten, but another choice of orbitals often changes a share by 10 to 60% of itself, and typically moves a centre by 0.1 eV, or by 0.3 for an early metal's d and 0.7 for a metal's p."}, "notes": ["Our DFT code projects the states on free atoms' orbitals, made orthogonal by Löwdin's method, and our own script averages over energy, so counts and shares are approximate.", "A shell's centre is the mean energy of the middle 80% of its filled states, over all its element's atoms, and its marks are the means around their 10% and 90% points. Its count includes its share of the bonds, so a formally empty shell has one too.", "In our tests against measurement (in arXiv:1505.05245 and arXiv:2007.11150), r²SCAN put the d states of Zn and Cd 1.6 to 3.2 eV too high.", "Energies are from the Fermi level, and states are counted down to −12 eV, or −17 for Zn 3d. A shell may have gaps between its marks, so its centre is a mean and needn't be a level. Weight in a distant band can pull a mark far out, and the centre too.", "Densities of states are of both spins, and are converged to about 5%, except beside narrow peaks and in dips. Those at the Fermi level are averaged over about 0.1 eV, so beside a steep edge they take in its tail.", "These states are calculated without spin–orbit coupling, which would split Pt 5d."], "caution": "Some of these results are doubtful; see the notes after them.", "values": {"filled_shells": {"Ni 3d": {"electrons_per_atom": 9.1, "centre_eV": -1.52, "lower_mark_eV": -3.2, "upper_mark_eV": -0.9}, "Pt 5d": {"electrons_per_atom": 9.3, "centre_eV": -3.69, "lower_mark_eV": -6.3, "upper_mark_eV": -1.7}, "Zn 3d": {"electrons_per_atom": 10.0, "centre_eV": -7.6, "lower_mark_eV": -8.3, "upper_mark_eV": -6.8}}, "states_at_the_fermi_level_per_eV_per_atom": 0.28, "mean_states_per_eV_per_atom_in_ranges_from_the_fermi_level": {"−1.5 to 0 eV": 1.03, "−0.3 to 0 eV": 0.31, "0 to 0.3 eV": 0.27, "0 to 1.5 eV": 0.28}, "shares_at_the_fermi_level_percent": {"Ni 3d": 28, "Pt 5d": 12, "Zn 3d": 2, "the rest": 58}, "states_at_the_fermi_level_per_eV_per_atom_of_its_element": {"Ni 3d": 0.39, "Pt 5d": 0.16, "Zn 3d": 0.008}}, "structure": {"cell": {"a": 4.447, "b": 13.692, "c": 4.453, "beta": 104.46}, "sites": [["Ni", "4e", 0, 0.1468, 0.25], ["Pt", "4e", 0, 0.3502, 0.25], ["Zn", "4e", 0, 0.553, 0.25], ["Zn", "4e", 0, 0.7506, 0.25], ["Zn", "4e", 0, 0.9501, 0.25]], "relaxed_in": "r²SCAN", "starting_structure": "a calculated one from the Alexandria database"}, "ground_state": {"method": "r²SCAN", "program": "our DFT code", "energy_above_hull_meV_per_atom": 34, "magnetic_order": "none"}, "notes_on_the_results": {"notes": ["Within 1.5 eV of the Fermi level the density of states, per eV and atom and averaged over about 0.1 eV, is highest (2.64) at −1.30 eV. It stays above half of that from −1.58 to −0.98 eV, which reaches beyond those 1.5 eV. Within 1.5 eV of the Fermi level it is lowest (0.25) at the upper end of that range.", "The rest of the states lies in shells that aren't named, such as most elements' outer s, or in no orbital, as between the atoms. At the Fermi level it is so large that the named shells are a poor description. Most metals' empty p shells aren't projected on, so their neighbours' counts and shares take in part of that weight."]}, "run_times": {"this_property": ["Our DFT code, r²SCAN single point with density of states (10 atoms, 648 k-points, 3,840-point k-mesh for the density of states): 54 s on 16 vCPUs (AMD EPYC)."]}}